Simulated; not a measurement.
{"material": "Ag(001) on In₂O₃(0001) (corundum structure)", "family": "metal films on oxides and halides", "design": {"metal": "Ag(001)", "substrate": "rh-In2O3(0001)"}, "interface": "Ag(001) on In₂O₃(0001) (corundum structure)", "metal_structure": "fcc", "model": "A clean film on a clean face, at 0 K. It is strained to a common cell with at least six of its atoms to a layer, and never to a smaller one or a multiple of that, even where the two lattices match, so it usually meets the face at many different sites. The work of adhesion is the work to part them, or twice the metal's surface energy if that is less. The contact angle follows from it by the Young–Dupré equation.", "method": "r²SCAN+rVV10 with PAW at 450 eV, in the DFT code. The learned potential PET-MAD searched for the face's reconstruction and the film's placing, and DFT relaxed the lowest that it found, with the ceramic's lower half held and the film's outer layers rigid. There is no dipole correction. Each material's crystal and surface energy, and an insulator's band edges, were calculated once beforehand, and aren't among this design's timed runs.", "check_against_measurements": {"summary": "The work of adhesion was compared with published wetting, mostly read at second hand (Harding 1970, Ogino 1973, Li 1992, Gladkikh 2015, and others). Nearly all is of liquid drops, whose works were divided by 0.78, the median ratio of the liquids' measured tensions to the calculated surface energies. On 46 pairs, changes were 0.73 J/m² off, against 0.84 for predicting none, but changes of substrate alone were no better than predicting none, and Fe, Co and Ni on silica came out about 1 J/m² too low. So the least change is supported only for a change of metal. A single contact angle, fitted to all pairs, does better, at 0.60. Pairs that reacted in the laboratory were left out, though some are allowed here, such as Ti on MgO. The angle was not scored, and the height and the barrier are unchecked. Three pairs that were found later, on Y₂O₃ and BaTiO₃, were missed by 0.4 to 0.6 J/m², and leave those figures nearly as they are. Only 16 of the listed crystals were compared, so the rest are unchecked, as are films of Sb, Bi and compounds.", "properties": {"work of adhesion": {"bar": "missed, with an error in a change of 0.73 J/m² where at most 0.45 was allowed, and 73% of signs right where 80% were needed", "least_change_taken_as_resolved": "0.8 J/m²"}}, "failed": {"a work of adhesion's change between two substrates": "an error in a change of 0.68 J/m², against a bar of 0.45 and 0.60 for predicting no change"}}, "known_limit": "The work to part is the strained film's, while the metal's surface energy is the unstrained one. The contact angle, the cap on the work of adhesion and any interface energy therefore mix the two, and may be biased where the strain changes the film's area by over 5%, as it does in this cell. The size of that bias wasn't calculated.", "warnings": ["A barrier below about 1 eV may be no barrier at all, since r²SCAN's Fermi level stops near its own conduction edge, which lies up to 0.8 eV below HSE06's."], "work_of_adhesion_J_per_m2": 1.23, "work_to_part_J_per_m2": 1.23, "work_to_part_before_sides_relax_J_per_m2": 1.42, "work_to_part_by_PET_MAD_J_per_m2": 0.85, "contact_angle_degrees": 93, "metal_surface_energy_J_per_m2": 1.29, "ceramic_surface_energy_mean_of_both_faces_J_per_m2": 1.58, "first_layer_above_highest_ceramic_atom_angstrom": 2.11, "first_layer_to_nearest_ceramic_atom": {"Ag–In": {"least_angstrom": 2.68, "mean_angstrom": 2.93}, "Ag–O": {"least_angstrom": 2.46, "mean_angstrom": 2.69}}, "area_angstrom2": 78.5, "film_principal_strains": [-0.0088, -0.0462], "angle_as_laid_between_film_shortest_in_plane_bond_and_face_shortest_repeat_degrees": 0.0, "k_mesh": [5, 2, 1], "electron_barrier_with_HSE06_edges_eV": 0.01, "ceramic_HSE06_gap_on_its_mesh_eV": 2.8, "barrier_range_over_the_middle_atoms_eV": 0.27, "barrier_definition": "The bulk's HSE06 conduction edge, lined up on the electrostatic potential at the slab's middle atoms, less the slab's r²SCAN+rVV10 Fermi level. The range is the span of those atoms' line-ups. That span is between single sites of a thin, relaxed slab, and isn't the mean's error. In 101 test designs the innermost atoms alone moved the mean by at most about 0.25 eV.", "bulk_HSE06_and_r2SCAN_edges_seconds_on_16_CPUs": 55, "structure_relaxed_by_PET_MAD": {"cell_angstrom": [[5.497, 0.0, 0.0], [2.749, 14.282, 0.0], [0.0, 0.0, 27.424]], "elements": ["In", "In", "In", "O", "O", "O", "O", "O", "O", "O", "O", "O", "In", "In", "In", "In", "In", "In", "O", "O", "O", "O", "O", "O", "O", "O", "O", "In", "In", "In", "In", "In", "In", "O", "O", "O", "O", "O", "O", "O", "O", "O", "In", "In", "In", "In", "In", "In", "O", "O", "O", "O", "O", "O", "O", "O", "O", "In", "In", "In", "Ag", "Ag", "Ag", "Ag", "Ag", "Ag", "Ag", "Ag", "Ag", "Ag", "Ag", "Ag", "Ag", "Ag", "Ag", "Ag", "Ag", "Ag", "Ag", "Ag", "Ag", "Ag", "Ag", "Ag", "Ag", "Ag", "Ag", "Ag", "Ag", "Ag", "Ag", "Ag", "Ag", "Ag", "Ag", "Ag", "Ag", "Ag", "Ag", "Ag"], "positions_angstrom": [[2.747, 1.589, 5.5], [5.496, 6.35, 5.5], [2.747, 11.11, 5.5], [0.769, 1.693, 5.641], [3.518, 6.454, 5.641], [6.266, 11.215, 5.641], [0.897, 4.583, 5.643], [3.646, 9.344, 5.643], [6.395, 14.105, 5.643], [3.828, 3.248, 5.644], [6.577, 8.009, 5.644], [3.828, 12.77, 5.644], [5.497, 0.001, 6.588], [2.748, 4.762, 6.588], [5.497, 9.523, 6.588], [5.497, 3.174, 7.047], [2.749, 7.935, 7.047], [5.497, 12.696, 7.047], [4.664, 1.441, 8.082], [1.915, 6.201, 8.082], [4.664, 10.962, 8.082], [1.918, 3.316, 8.079], [4.667, 8.077, 8.079], [7.415, 12.838, 8.079], [4.413, 4.764, 8.082], [7.161, 9.524, 8.082], [1.664, 0.003, 8.082], [2.749, 1.587, 8.978], [5.497, 6.348, 8.978], [2.749, 11.108, 8.978], [0.001, 0.0, 9.619], [2.746, 4.755, 9.608], [5.497, 9.527, 9.614], [3.584, 0.148, 10.552], [6.338, 4.907, 10.571], [3.595, 9.666, 10.578], [3.579, 3.04, 10.568], [6.32, 7.795, 10.562], [3.578, 12.548, 10.551], [1.088, 1.588, 10.551], [3.808, 6.339, 10.58], [6.58, 11.108, 10.555], [5.498, 3.156, 11.567], [2.741, 7.951, 11.569], [5.498, 12.701, 11.547], [2.748, 1.581, 12.023], [5.49, 6.345, 12.001], [2.744, 11.121, 12.022], [4.748, 4.651, 13.013], [1.977, 9.433, 13.005], [4.732, 14.172, 12.999], [4.583, 1.762, 13.013], [1.812, 6.573, 13.036], [4.587, 11.321, 13.02], [1.662, 3.093, 13.007], [4.401, 7.811, 13.041], [7.151, 12.606, 13.022], [2.751, 14.275, 13.44], [2.743, 4.787, 13.288], [5.477, 9.517, 13.388], [7.074, 6.748, 15.462], [9.814, 7.045, 15.423], [10.03, 9.77, 15.895], [10.025, 12.47, 15.272], [9.98, 15.306, 15.605], [10.03, 18.116, 15.692], [7.312, 9.666, 15.594], [7.257, 12.6, 15.576], [12.709, 15.63, 15.644], [12.813, 18.476, 15.492], [5.858, 5.435, 17.694], [8.617, 5.477, 17.642], [8.591, 8.278, 17.757], [8.628, 11.21, 17.742], [8.617, 14.002, 17.682], [8.617, 16.872, 17.76], [11.375, 8.222, 17.727], [11.411, 11.212, 17.75], [11.364, 14.002, 17.686], [11.381, 16.873, 17.771], [7.26, 6.875, 19.887], [10.008, 6.875, 19.887], [10.008, 9.731, 19.887], [10.008, 12.588, 19.887], [10.008, 15.444, 19.887], [10.008, 18.301, 19.887], [7.26, 9.731, 19.887], [7.26, 12.588, 19.887], [12.757, 15.444, 19.887], [12.757, 18.301, 19.887], [5.885, 5.447, 21.924], [8.634, 5.447, 21.924], [8.634, 8.303, 21.924], [8.634, 11.16, 21.924], [8.634, 14.016, 21.924], [8.634, 16.873, 21.924], [11.383, 8.303, 21.924], [11.383, 11.16, 21.924], [11.383, 14.016, 21.924], [11.383, 16.873, 21.924]]}, "structure_relaxed_by_DFT": {"cell_angstrom": [[5.497, 0.0, 0.0], [2.749, 14.282, 0.0], [0.0, 0.0, 27.424]], "elements": ["In", "In", "In", "O", "O", "O", "O", "O", "O", "O", "O", "O", "In", "In", "In", "In", "In", "In", "O", "O", "O", "O", "O", "O", "O", "O", "O", "In", "In", "In", "In", "In", "In", "O", "O", "O", "O", "O", "O", "O", "O", "O", "In", "In", "In", "In", "In", "In", "O", "O", "O", "O", "O", "O", "O", "O", "O", "In", "In", "In", "Ag", "Ag", "Ag", "Ag", "Ag", "Ag", "Ag", "Ag", "Ag", "Ag", "Ag", "Ag", "Ag", "Ag", "Ag", "Ag", "Ag", "Ag", "Ag", "Ag", "Ag", "Ag", "Ag", "Ag", "Ag", "Ag", "Ag", "Ag", "Ag", "Ag", "Ag", "Ag", "Ag", "Ag", "Ag", "Ag", "Ag", "Ag", "Ag", "Ag"], "positions_angstrom": [[2.747, 1.589, 5.5], [5.496, 6.35, 5.5], [2.747, 11.11, 5.5], [0.769, 1.693, 5.641], [3.518, 6.454, 5.641], [6.266, 11.215, 5.641], [0.897, 4.583, 5.643], [3.646, 9.344, 5.643], [6.395, 14.105, 5.643], [3.828, 3.248, 5.644], [6.577, 8.009, 5.644], [3.828, 12.77, 5.644], [5.497, 0.001, 6.588], [2.748, 4.762, 6.588], [5.497, 9.523, 6.588], [5.497, 3.174, 7.047], [2.749, 7.935, 7.047], [5.497, 12.696, 7.047], [4.664, 1.441, 8.082], [1.915, 6.201, 8.082], [4.664, 10.962, 8.082], [1.918, 3.316, 8.079], [4.667, 8.077, 8.079], [7.415, 12.838, 8.079], [4.413, 4.764, 8.082], [7.161, 9.524, 8.082], [1.664, 0.003, 8.082], [2.749, 1.587, 8.978], [5.497, 6.348, 8.978], [2.749, 11.108, 8.978], [0.005, 0.003, 9.626], [2.752, 4.755, 9.622], [5.501, 9.524, 9.621], [3.586, 0.142, 10.526], [6.333, 4.908, 10.53], [3.598, 9.666, 10.556], [3.597, 3.031, 10.528], [6.33, 7.797, 10.544], [3.586, 12.548, 10.531], [1.094, 1.587, 10.529], [3.82, 6.348, 10.546], [6.584, 11.108, 10.541], [5.508, 3.162, 11.552], [2.75, 7.943, 11.56], [5.506, 12.705, 11.538], [2.762, 1.593, 12.003], [5.5, 6.336, 11.989], [2.757, 11.123, 12.01], [4.752, 4.648, 12.976], [1.996, 9.431, 12.978], [4.754, 14.179, 12.967], [4.604, 1.756, 12.968], [1.826, 6.565, 13.0], [4.598, 11.329, 12.998], [1.68, 3.111, 12.95], [4.414, 7.812, 13.009], [7.166, 12.616, 12.991], [2.775, 14.28, 13.43], [2.759, 4.788, 13.356], [5.491, 9.519, 13.35], [7.109, 6.784, 15.44], [9.852, 6.992, 15.377], [9.965, 9.756, 15.82], [9.997, 12.5, 15.274], [9.956, 15.35, 15.555], [9.981, 18.148, 15.693], [7.249, 9.67, 15.583], [7.228, 12.554, 15.51], [12.682, 15.582, 15.613], [12.768, 18.408, 15.506], [5.841, 5.444, 17.646], [8.603, 5.469, 17.602], [8.573, 8.256, 17.689], [8.592, 11.19, 17.687], [8.596, 13.977, 17.604], [8.587, 16.858, 17.707], [11.348, 8.224, 17.66], [11.366, 11.203, 17.675], [11.34, 13.986, 17.625], [11.351, 16.845, 17.712], [7.227, 6.862, 19.804], [9.976, 6.862, 19.804], [9.976, 9.718, 19.804], [9.976, 12.575, 19.804], [9.976, 15.431, 19.804], [9.976, 18.288, 19.804], [7.227, 9.718, 19.804], [7.227, 12.575, 19.804], [12.724, 15.431, 19.804], [12.724, 18.288, 19.804], [5.852, 5.434, 21.841], [8.601, 5.434, 21.841], [8.601, 8.29, 21.841], [8.601, 11.146, 21.841], [8.601, 14.003, 21.841], [8.601, 16.859, 21.841], [11.35, 8.29, 21.841], [11.35, 11.146, 21.841], [11.35, 14.003, 21.841], [11.35, 16.859, 21.841]]}, "notes_on_the_results": {"warnings": ["The ceramic's highest atom, from which the height is taken, is one In that stands 0.34 Å higher than the top of the bare face. It needn't have risen alone."]}, "run_times": ["search of a film's placings with PET-MAD (100 atoms): 103 s on 16 vCPUs (AMD EPYC).", "r²SCAN+rVV10 relaxation of a slab, 5 runs (40 to 100 atoms): 37 to 617 s each on 16 vCPUs (AMD EPYC, Intel Xeon).", "r²SCAN+rVV10 levels of a slab (100 atoms): 88 s on 16 vCPUs (AMD EPYC)."]}